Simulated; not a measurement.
{"formula": "RbCdVCl6", "space_group": "C2", "property": "effective masses", "method": {"name": "r²SCAN+U+rVV10 without spin–orbit coupling or phonons, as the bare bands' conductivity masses, averaged over each edge's carriers at 300 K", "program": "The DFT code and BoltzTraP2 26.3.1"}, "notes": ["A carrier's mass is the harmonic mean over directions.", "The distance to the next band is the least at one k-point, among the states within 0.1 eV of the edge.", "The moments are held in their order, which a real crystal may have lost at 300 K. Another order, even of nearly the same energy, can halve or double a heavy mass.", "Values are capped at 50 mₑ. A heavier mass is only rough, and the interpolation's noise can make it far too light.", "These masses can depend strongly on the U, and with the same U two codes differed by a quarter in one of our tests. Real carriers in such a crystal may hop as small polarons, which are left out.", "The remaining notes are on the crystal's structure and ground state.", "The crystal's structure is within 0.1 Å of space group P312.", "In our tests on five chlorides and bromides, the gap in r²SCAN with a U was up to 1.5 eV too narrow.", "r²SCAN+U+rVV10 can choose the wrong magnetic order, or give one to a crystal that really has none.", "With a U, an order of the d orbitals can distort a crystal far more than it really does."], "caution": "Some of these results are doubtful; see the notes after them.", "structure": {"cell": {"a": 6.534, "b": 11.366, "c": 7.077, "beta": 90.28}, "sites": [["Rb", "2a", 0, 0, 0], ["Cd", "2b", 0, 0.3337, 0.5], ["V", "2b", 0, 0.6671, 0.5], ["Cl", "4c", 0.1228, 0.5124, 0.7032], ["Cl", "4c", 0.1647, 0.8072, 0.7004], ["Cl", "4c", 0.2015, 0.1771, 0.6971]], "relaxed_in": "r²SCAN+U+rVV10 (U = 1 eV on V)", "starting_structure": "a calculated one from the Alexandria database"}, "values": {"electron_mass_mₑ": 21, "electron_masses_by_direction_mₑ": {"along a": 7.3, "along b": "over 50", "along c": "over 50"}, "electron_density_of_states_mass_mₑ": 12, "effective_density_of_conduction_states_at_300_K_per_cm3": 1e+21, "distance_to_the_next_conduction_band_of_its_spin_eV": 1.18, "hole_mass_mₑ": 16, "hole_masses_by_direction_mₑ": {"at 4° from a": 8.0, "along b": 31, "at 4° from the normal to the ab plane": 36}, "hole_density_of_states_mass_mₑ": 8.7, "effective_density_of_valence_states_at_300_K_per_cm3": 6.5e+20, "distance_to_the_next_valence_band_of_its_spin_eV": 0.0}, "ground_state": {"method": "r²SCAN+U+rVV10", "program": "dft", "energy_above_hull_meV_per_atom": 34, "magnetic_order": "antiferromagnetic"}, "notes_on_the_results": {"notes": ["Electrons: 7.30 mₑ along a, 340 along b and 760 along c, with a harmonic mean of 21.3. Their density-of-states mass, with all bands and valleys, is 11.8 mₑ. At the edge's own wavevector, the next band of its spin lies 1.20 eV higher. Among the states within 0.1 eV of the edge, that vertical distance falls to about 1.18 eV.", "The gap of these bands, 1.62 eV, is well under HSE06's, 3.06, but HSE06 can overstate the gaps of such compounds, so either may be the nearer.", "The magnetic cell is twice as large as the crystal's primitive cell. That folds the bands, so the next band can be the same one, brought from another wavevector.", "The remaining notes are on the crystal's structure and ground state.", "The crystal's relaxation began in space group P312 with 9 atoms in the primitive cell, and didn't keep that symmetry."], "on_the_method": {"known_error": "We have no test on magnets or on bands as narrow as its electrons' and holes', whose masses depend strongly on the functional and the U, and whose real carriers often hop as small polarons."}}, "run_times": {"this_property": ["r²SCAN+U+rVV10 single point with band energies, 4 runs (18 atoms, 80 k-points, spin-polarised): from 52 s (bands at 65 k-points) to 5.8 min (bands at 320 k-points) on 16 vCPUs (Intel Xeon), summing to 11 min.", "BoltzTraP2, band interpolation and Boltzmann transport (18 atoms, 6 bands, 76 irreducible k-points): 3 s on 4 vCPUs (Intel Xeon).", "Together these used 2.9 vCPU-hours."]}}